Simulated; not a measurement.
{"formula": "HfRhIrPt", "space_group": "Pmmm", "property": "electric field gradients and quadrupole couplings", "method": {"name": "r²SCAN", "program": "dft", "known_error": "These runs use's own PAW data, which differ from the ground state's."}, "notes": ["The gradients are for atoms at rest. Vzz is the tensor's principal value of largest size. A coupling is the size of eQVzz/h, for the isotope's tabulated quadrupole moment Q (Stone, IAEA, INDC(NDS)-0833, 2021).", "Spin–orbit coupling is left out, which can move the gradients at and beside Hf, Ir and Pt. In our tests it moved some heavy elements' by next to nothing, and Bi's in Bi₂Se₃ by over half.", "We haven't compared a gradient at Pt with measurement, so the known error doesn't cover it."], "caution": "Some of these results are doubtful; see the notes after them.", "values": {"sites": {"Hf": {"Vzz_1e21_V_per_m2": 3.61, "asymmetry": 0.56, "isotope": "177Hf", "quadrupole_coupling_size_MHz": 294, "highest_NQR_line_MHz": 60.9}, "Rh": {"Vzz_1e21_V_per_m2": 2.23, "asymmetry": 0.94}, "Ir": {"Vzz_1e21_V_per_m2": -6.69, "asymmetry": 0.07, "Vzz_axis": "along c", "isotope": "191Ir", "quadrupole_coupling_size_MHz": 132, "highest_NQR_line_MHz": 66.1}, "Pt": {"Vzz_1e21_V_per_m2": 5.24, "asymmetry": 0.92}}}, "structure": {"cell": {"a": 3.892, "b": 3.97, "c": 3.987}, "sites": [["Hf", "1a", 0, 0, 0], ["Rh", "1d", 0.5, 0, 0.5], ["Ir", "1f", 0.5, 0.5, 0], ["Pt", "1g", 0, 0.5, 0.5]], "relaxed_in": "r²SCAN", "starting_structure": "a calculated one from the Alexandria database"}, "ground_state": {"method": "r²SCAN", "program": "dft", "energy_above_hull_meV_per_atom": 10, "magnetic_order": "none"}, "notes_on_the_results": {"notes": ["By Löwdin's projections in the DFT code, Ir's d orbitals hold 7.98 electrons, and dxy + dx²−y² − (dxz + dyz)/2 − dz² is +0.07, with z along the axis of Vzz. These counts move charge from anions to cations, so they compare only between sites with like neighbours, and to about 0.03 electron. A positive imbalance makes Vzz more positive, but uneven p orbitals, which aren't counted, often outweigh it.", "The gradient at Pt is what is left of large parts that cancel.", "The gradient at Ir is less sure than the known error says.", "At Hf, Rh and Pt, a coarser mesh of k-points may change the gradient by up to a quarter, or by 0.04 × 10²¹ V/m² where it is small.", "Where the asymmetry is near 1, Vzz's sign and axis say little."]}, "run_times": {"this_property": ["r²SCAN single point with electric field gradients (4 atoms, 16,000 k-points): 35 s on 16 vCPUs (Intel Xeon).", "r²SCAN single point with electric field gradients on a coarser k-mesh as a check (4 atoms, 6,300 k-points): 2.2 min on 4 vCPUs (Intel Xeon).", "r²SCAN single point (4 atoms, 3,456 k-points): 46 s on 4 vCPUs (AMD EPYC).", "Together these used 21 vCPU-minutes."]}}